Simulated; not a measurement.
{"formula": "HfTi2Pt4Sb4", "space_group": "I-42m", "property": "surface energy and band edges", "of": {"face": "(0 0 1)", "terminations": ["HfSb2, with 2 Pt at 1.64 Å beneath it as cut", "2 Pt, with Sb at 1.23 Å beneath it as cut"]}, "method": {"name": "r²SCAN on a slab", "program": "dft"}, "notes": ["The cut breaks 10.2 Pt–Sb (2.76 Å), 5.1 Hf–Pt (2.66 Å), 5.1 Ti–Sb (3.07 Å) and 2.5 Hf–Sb (3.27 Å) bonds per nm², for the two new faces together.", "The slab's two sides differ, so its energy and stress are their means, and any pair of numbers is in the order of the terminations.", "The slab is bare and stoichiometric. A learned potential (PET-OMat) chose its cut.", "The values leave out spin–orbit coupling.", "The remaining notes are on the crystal's structure and ground state.", "With spin–orbit coupling a gap in r²SCAN is usually too narrow, so it needn't be nearer the real one than the gap without."], "caution": "Some of these results are doubtful; see the notes after them.", "values": {"mean_surface_energy_J_per_m2": null, "ionisation_energy_eV": null, "electron_affinity_eV": null}, "structure": {"cell": {"a": 6.268, "c": 12.271}, "sites": [["Hf", "2a", 0, 0, 0], ["Ti", "4d", 0, 0.5, 0.25], ["Pt", "8i", 0.2362, 0.2362, 0.1336], ["Sb", "4c", 0, 0.5, 0], ["Sb", "4e", 0, 0, 0.2663]], "relaxed_in": "r²SCAN", "starting_structure": "a calculated one from the Open Quantum Materials Database", "slab": {"atoms": 33, "thickness_A": 18.4, "surface_cell": {"a": 6.27, "b": 6.27, "gamma": 90.0}}}, "ground_state": {"method": "r²SCAN", "program": "dft", "energy_above_hull_meV_per_atom": 8, "magnetic_order": "none"}, "notes_on_the_results": {"notes": ["As cut, the slab has an electric field inside, from a polar cut or from charge that passes between its sides, and it wasn't relaxed. Another termination of this face needn't have one. Such a field tilts a slab's levels, and makes its energy depend on its thickness. So its figures are unreliable, and none is given as a value.", "The remaining notes are on the crystal's structure and ground state.", "Without spin–orbit coupling, a narrow gap in r²SCAN of a compound of Sb, Te, Hg or Tl can be too wide as well as too narrow."], "on_the_method": {"known_error": "None applies, since it gives no value."}}, "run_times": {"this_property": ["The learned potential PET-OMat, first guess at the structure, which DFT may not use (11 atoms): 13 s on 4 vCPUs (AMD EPYC).", "The learned potential PET-OMat, screening and relaxations of candidate slabs, 4 runs (at most 128 atoms): from 38 s (1 face) to 3.4 min (12 faces) on 16 vCPUs, summing to 7.1 min.", "r²SCAN single point, 29 runs: from 16 s (44 atoms, 8 k-points, cell with vacuum) to 6.7 min (66 atoms, 45 k-points, cell with vacuum) on 16 vCPUs, summing to 48 min.", "r²SCAN single point, 8 runs: from 20 s (11 atoms, 4×4×4 k-mesh) to 6.8 min (33 atoms, 16 k-points, cell with vacuum) on 4 vCPUs (Intel Xeon), summing to 15 min.", "r²SCAN relaxation in a fixed cell, 16 runs (cell with vacuum): from 21 s (33 atoms, 9 k-points, 6 steps) to 5.2 min (66 atoms, 18 k-points, 5 steps) on 16 vCPUs, summing to 27 min.", "HSE06 single point with band energies (11 atoms, 75 k-points, bands at 3 k-points): 61 s on 16 vCPUs (Intel Xeon).", "r²SCAN single point with band energies, 2 runs (11 atoms, bands at 1 k-point): 16 s (32 k-points) and 23 s (75 k-points) on 4 vCPUs (Intel Xeon).", "r²SCAN single point with band energies, 3 runs (66 atoms, cell with vacuum): from 5.0 min (12 k-points, bands at 17 k-points) to 9.7 min (45 k-points, bands at 17 k-points) on 16 vCPUs (Intel Xeon), summing to 22 min.", "HSE06 single point, 6 runs (cell with vacuum): from 63 s (22 atoms, 12 k-points) to 8.2 min (44 atoms, 6 k-points) on 16 vCPUs, summing to 21 min.", "Together these used 34 vCPU-hours.", "These runs were for 7 cuts of its faces together."]}}